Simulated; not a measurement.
{"formula": "ZrO2", "space_group": "P4_2/nmc", "property": "the electronic and static permittivities, Born charges and optical vibrations at Γ", "method": {"name": "the dielectric response, starting from the crystal as relaxed in HSEsol", "program": "our DFT code", "run_in": "HSEsol", "as_run": ["Our DFT code calculated the response to a field and the vibrations at Γ by perturbation theory in HSEsol, for the relaxed crystal."], "by_quantity": ["birefringence: HSEsol, of the electrons alone, at long wavelengths; in size", "refractive index: HSEsol, of the electrons alone, at long wavelengths"], "in_general": "Perturbation theory gives the electronic permittivity and, except in most magnets, the Born charges. Where it can't take the ground state's functional, another stands in. Harmonic vibrations give the ions' part. Against measurements, r²SCAN's electronic permittivity was typically 5% off (HSE06's 2%), at worst 31% high or 66% low, and the top frequency 3%. Across 120 crystals, r²SCAN's static permittivity was typically 4% off below 20, and 21% above. Our DFT code gives the electrons' response and force constants. A repeat uses VASP. Our own scripts take slopes where runs give only forces or Berry phases, impose symmetry and sum rules, find the modes, and apply Gonze and Lee's formulas."}, "notes": ["Our DFT code calculated the response to a field and the vibrations at Γ by perturbation theory in HSEsol, for the relaxed crystal."], "values": {"electronic_permittivity": 4.8, "static_permittivity": 38.4, "refractive_index": 2.191, "birefringence": 0.088, "lowest_optical_vibration_at_Γ_in_cm⁻¹": 141, "highest_vibration_at_Γ_without_the_longitudinal_shift_in_cm⁻¹": 679, "highest_vibration_at_Γ_with_the_longitudinal_shift_in_cm⁻¹": 756}, "structure": {"origin_choice": 2, "cell": {"a": 3.565, "c": 5.133}, "sites": [["Zr", "2a", 0.75, 0.25, 0.75], ["O", "4d", 0.25, 0.25, 0.0452]], "relaxed_in": "HSEsol", "starting_structure": "a calculated one from the Materials Project"}, "notes_on_the_results": {"notes": ["Electronic permittivity ε∞, with the ions held: 4.93 in the plane of a and b and 4.55 along c, with a mean of 4.80. Well below the gap and above the vibrations, the mean gives a refractive index of 2.191, and the birefringence is 0.088, with the lower index for a field along c.", "Born charges in e, as means over directions: Zr +5.41, O −2.70 (principal values −3.46, −2.50 and −2.14).", "Static permittivity, with the ions free and the cell held: 48.1 in the plane of a and b and 18.9 along c, with a mean of 38.4. Of the 33.6 that the ions add to the mean, 24.2 comes from the vibration at 141 cm⁻¹ (kinetic energy 86% O and 14% Zr), 4.78 from that at 334 cm⁻¹ (74% O and 26% Zr) and 4.62 from that at 443 cm⁻¹ (88% O and 12% Zr). The polar vibrations' mean frequency, weighted by what each adds and taken over inverse squares, is 162 cm⁻¹.", "Optical vibrations at Γ, without the longitudinal shift, in cm⁻¹: 141* (×2), 146 (×2), 272, 326, 334*, 443* (×2), 470 (×2), 613, 659 (×2), 679. Those marked * are infrared-active. The lowest one's kinetic energy is 86% O and 14% Zr, and the highest one's 100% O. With the field that a long polar wave brings, the highest frequency in any direction is 756 cm⁻¹, and that vibration's kinetic energy is 77% O and 23% Zr."]}, "run_times": {"this_calculation": ["Our DFT code, HSEsol DFPT Γ-point phonons with their ground state (6 atoms, 245 k-points): 2.3 min on 16 vCPUs (AMD EPYC).", "Our DFT code, HSEsol single point (6 atoms, 36 k-points): 4 s on 16 vCPUs (AMD EPYC).", "Our DFT code, HSEsol DFPT permittivity and Born charges with their ground state (6 atoms, 36 k-points, 144-point k-mesh for the field's response in a reduced basis, 48-point k-mesh for the exact exchange in that response): 2.6 min on 16 vCPUs (AMD EPYC).", "Together these used 79 vCPU-minutes."]}}